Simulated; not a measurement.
{"formula": "Na8P8O24·6H2O", "space_group": "P-1", "property": "elastic stiffness", "method": {"name": "r²SCAN, from the stresses under strains of about 1% with the atoms relaxed, at 0 K", "program": "dft", "known_error": "In our tests of r²SCAN on semiconductors and insulators without moments, the bulk modulus was typically 6% from the measured one (167 crystals), and the shear modulus 4%, mostly too high (57)."}, "notes": ["The constants are the independent ones, in Voigt's notation, with x along a and y in the plane of a and b.", "The first three moduli are a polycrystal's, as Hill's means of Reuss's and Voigt's bounds, and they give the sound speeds and the Debye temperature. The hydrostatic bulk modulus is a single crystal's, in the limit of zero pressure. The minimum conductivity is Cahill's estimate of what vibrations alone would carry in the same solid fully disordered, at high temperature, and isn't the crystal's.", "An elastically stable crystal can still have unstable vibrations.", "The remaining notes are on the crystal's structure and ground state.", "The gap in r²SCAN is typically 20 to 30% too narrow, by our tests."], "structure": {"cell": {"a": 6.569, "b": 10.001, "c": 11.146, "alpha": 104.36, "beta": 101.36, "gamma": 90.88}, "sites": [["Na", "2i", 0.0058, 0.1576, 0.1326], ["Na", "2i", 0.2542, 0.5313, 0.9133], ["Na", "2i", 0.3167, 0.0573, 0.3913], ["Na", "2i", 0.431, 0.2183, 0.7409], ["H", "2i", 0.0407, 0.8806, 0.1462], ["H", "2i", 0.1882, 0.1039, 0.9126], ["H", "2i", 0.2251, 0.3092, 0.533], ["H", "2i", 0.4519, 0.3541, 0.5329], ["H", "2i", 0.463, 0.9754, 0.1219], ["H", "2i", 0.4579, 0.842, 0.0114], ["P", "2i", 0.0892, 0.7244, 0.3084], ["P", "2i", 0.1791, 0.8587, 0.5884], ["P", "2i", 0.2768, 0.4793, 0.1979], ["P", "2i", 0.4689, 0.7461, 0.761], ["O", "2i", 0.0224, 0.8869, 0.6688], ["O", "2i", 0.0459, 0.0897, 0.9224], ["O", "2i", 0.0549, 0.7698, 0.4514], ["O", "2i", 0.0877, 0.3908, 0.1251], ["O", "2i", 0.1203, 0.3204, 0.7726], ["O", "2i", 0.2222, 0.5914, 0.3172], ["O", "2i", 0.223, 0.8307, 0.282], ["O", "2i", 0.3163, 0.9731, 0.5769], ["O", "2i", 0.3206, 0.738, 0.6262], ["O", "2i", 0.3424, 0.7366, 0.8568], ["O", "2i", 0.3654, 0.2799, 0.5415], ["O", "2i", 0.3714, 0.136, 0.2076], ["O", "2i", 0.4034, 0.5489, 0.1302], ["O", "2i", 0.4285, 0.3977, 0.2839], ["O", "2i", 0.4675, 0.1096, 0.9036]], "relaxed_in": "r²SCAN", "starting_structure": "a measured one from the Crystallography Open Database"}, "values": {"bulk_modulus_GPa": 33.5, "shear_modulus_GPa": 18.4, "young_modulus_GPa": 46.7, "poisson_ratio": 0.27, "elastically_stable": true, "elastic_constants_GPa": {"C11": 76.8, "C12": 19.5, "C13": 16.6, "C22": 54.4, "C23": 21.9, "C33": 58.5, "C44": 16.4, "C55": 16.0, "C66": 20.4, "C14": -2.0, "C15": 1.1, "C16": -2.5, "C24": 0.6, "C25": -0.3, "C26": -7.3, "C34": -1.3, "C35": -3.3, "C36": 1.5, "C45": -3.3, "C46": 1.6, "C56": 0.3}, "density_g_per_cm3": 2.21, "hydrostatic_bulk_modulus_GPa": 33.1, "bulk_modulus_bounds_GPa": [33.1, 34.0], "shear_modulus_bounds_GPa": [17.5, 19.3], "universal_anisotropy_index": 0.55, "bulk_over_shear_modulus": 1.82, "young_moduli_along_x_y_z_GPa": [67.9, 40.8, 46.5], "linear_compressibilities_along_x_y_z_per_TPa": [7.88, 11.9, 10.4], "longitudinal_sound_speed_km_per_s": 5.13, "transverse_sound_speed_km_per_s": 2.89, "mean_sound_speed_km_per_s": 3.21, "debye_temperature_K": 418, "minimum_lattice_thermal_conductivity_W_per_m_K": 1.2}, "ground_state": {"method": "r²SCAN", "program": "dft", "energy_above_hull_meV_per_atom": 30, "magnetic_order": "none"}, "run_times": {"this_property": ["r²SCAN relaxation in a fixed cell for the elastic constants, 13 runs (58 atoms, 36 k-points): from 44 s (8 steps) to 3.5 min (9 steps) on 16 vCPUs, summing to 21 min."]}}